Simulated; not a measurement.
{"formula": "Ag3Mn3TiS8", "space_group": "R-3m", "property": "magnetocrystalline anisotropy and orbital moments", "method": {"name": "r²SCAN with spin–orbit coupling, in the projected form, by second variation, summed by tetrahedra, without the spins' canting", "program": "dft", "known_error": "On 20 ferromagnetic metals in our tests, given their measured structures and orders, it had the measured easy direction for 16 and the anisotropy constant within a factor of two for 10, but another order can reverse its sign. r²SCAN has no unique form for spins that can tilt. On 60 random magnets with small cells, in the DFT code but with smearing, older PAW data and coarser k-meshes, the spin–orbit part in its multicollinear form, which we trust less, differed from the projected form's by a median of 21%, and had the other sign for 6."}, "notes": ["The anisotropy is for 0 K, and includes the dipolar energy. We haven't tested the orbital moments against measurements.", "An element's sites are numbered as they come in the structure.", "The remaining notes are on the crystal's structure and ground state.", "Without a U, r²SCAN can turn an insulating sulfide or selenide with moments into a metal, as r²SCAN did GaV₄S₈ in our tests, though most such metals had no gap in HSE06 either.", "r²SCAN can give a metal moments that are too large, or that the real one lacks, and can choose the wrong order."], "values": {"anisotropy_constant_MJ_per_m3": -0.059, "anisotropy_energy_meV_per_magnetic_atom": -0.034, "easy_plane_at_right_angles_to": "c", "direction_is_clear_of_the_k_point_error": true, "field_that_turns_it_out_of_the_plane_T": 0.29, "spin_magnetisation_T": 0.51, "orbital_moments_μB": {"spins along c": {"Ag": 0.008, "Mn": 0.002, "Ti": -0.006}, "spins along a": {"Ag": 0.011, "Mn": 0.001, "Ti": -0.006}}}, "structure": {"cell": {"a": 7.093, "c": 19.056}, "sites": [["Ag", "9d", 0.5, 0, 0.5], ["Mn", "9e", 0.5, 0, 0], ["Ti", "3a", 0, 0, 0], ["S", "6c", 0, 0, 0.2575], ["S", "18h", 0.1668, 0.8332, 0.5957]], "relaxed_in": "r²SCAN", "starting_structure": "a calculated one from the Alexandria database"}, "ground_state": {"method": "r²SCAN", "program": "dft", "energy_above_hull_meV_per_atom": 23, "magnetic_order": "ferromagnetic"}, "notes_on_the_results": {"notes": ["Spin–orbit coupling is added to the collinear state by second variation. In r²SCAN the spin moments within atomic spheres are Ag −0.05, Mn 3.85, Ti 0.22, S1 −0.05, S2 −0.07 μB.", "The spins lie in the plane at right angles to c. Along c they cost 0.0339 meV per magnetic atom more, so K = −0.059 MJ/m³, to within about 0.001 from the k-points and how they are summed.", "In meV per magnetic atom, the energy along a less that along c is made of +0.022 from spin–orbit coupling in second variation with smearing, +0.001 from removing the smearing and −0.056 from the dipolar fields between the atoms (without a sample's shape). Half the change in each element's spin–orbit energy is Ag −0.003, Mn +0.019, Ti +0.000, S +0.007. That splits what two elements cause together equally between them, and would add up to the first part if second order were exact.", "Orbital moments are means over a site's atoms, projected on orthogonalised (Löwdin) atomic orbitals, in second variation, and positive where parallel to the atom's spin.", "As a magnet it has no easy axis, and so no magnetic hardness.", "The dipolar part is summed over the spin density of the run without spin–orbit coupling. It leaves out each atom's field on itself, taking an atom to be all the points that lie nearest to it. With touching spheres as the atoms, it would be −0.055 meV per magnetic atom, in place of −0.056.", "In its projected form, r²SCAN sees the spin density only along the direction that is being tested, so a tilt of the spins away from that direction has no exchange field. Symmetry lets the spins cant when they lie along some of these directions. The projected form leaves out the energy of that canting, which can exceed the whole anisotropy, and reverse its sign.", "The finest k-mesh has 1,568 points. The directions' energies are summed on it by tetrahedra, which have no smearing but converge more slowly with the k-mesh. The density, the spin and orbital moments and the elements' shares have a Gaussian smearing of 0.1 eV. The PAW data and the cutoff, of 528 eV, are the defaults of the DFT code."]}, "run_times": {"this_property": ["r²SCAN single point (15 atoms, 196 k-points, spin-polarised): 50 s on 4 vCPUs (Intel Xeon).", "NumPy and SciPy, dipolar sum over the spin density: 14 s on 4 vCPUs (Intel Xeon).", "r²SCAN single point with force-theorem magnetic anisotropy, continued from the converged state (15 atoms, 196 k-points, 1,568-point k-mesh for the non-self-consistent bands, spin-polarised): 7.7 min on 4 vCPUs (Intel Xeon).", "Together these used 35 vCPU-minutes."]}}